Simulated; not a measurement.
{"formula": "TiP2O7", "space_group": "Pa-3", "property": "electric field gradients and quadrupole couplings", "method": {"name": "r²SCAN", "program": "dft", "known_error": "In our tests on 74 crystals, 83 quadrupole couplings of various elements lay typically 10% from the measured ones, and within 25% four times in five, though small ones can be far off."}, "notes": ["The gradients are for atoms at rest. Vzz is the tensor's principal value of largest size. A coupling is the size of eQVzz/h, for the isotope's tabulated quadrupole moment Q (Stone, IAEA, INDC(NDS)-0833, 2021). A site's number counts its element's sites in the structure's order.", "The remaining notes are on the crystal's structure and ground state.", "A real form can lie above another if it is made at high pressure or temperature. DFT can also misrank two forms, as r²SCAN puts rutile above anatase, and hcp Co above bcc.", "In a wide-gap oxide of Ti, V, Nb, Ta, Mo or W, the gap in r²SCAN is typically 0 to 15% below the measured edge of absorption, by our tests."], "structure": {"cell": {"a": 8.142}, "sites": [["Ti", "4a", 0, 0, 0], ["P", "8c", 0.3883, 0.3883, 0.3883], ["O", "4b", 0.5, 0.5, 0.5], ["O", "24d", 0.0583, 0.7129, 0.4147]], "relaxed_in": "r²SCAN", "starting_structure": "a calculated one from the Materials Project"}, "values": {"sites": {"Ti": {"Vzz_1e21_V_per_m2": 0.006, "asymmetry": 0.0, "Vzz_axis": "along ⟨111⟩", "isotope": "49Ti", "quadrupole_coupling_size_MHz": 0.037, "highest_NQR_line_MHz": 0.008}, "P": {"Vzz_1e21_V_per_m2": 5.3, "asymmetry": 0.0}, "O1": {"Vzz_1e21_V_per_m2": 16.0, "asymmetry": 0.0, "isotope": "17O", "quadrupole_coupling_size_MHz": 9.93, "highest_NQR_line_MHz": 2.98}, "O2": {"Vzz_1e21_V_per_m2": 10.1, "asymmetry": 0.04, "isotope": "17O", "quadrupole_coupling_size_MHz": 6.23, "highest_NQR_line_MHz": 1.87}}}, "ground_state": {"method": "r²SCAN", "program": "dft", "energy_above_hull_meV_per_atom": 26, "magnetic_order": "none"}, "notes_on_the_results": {"notes": ["Among the atoms of Ti, Vzz lies along 4 different directions.", "The remaining notes are on the crystal's structure and ground state.", "The crystal lies 26 meV per atom above another structure of this formula, one built by analogy with a form of TiAs₂O₇, in space group P2_1/c."]}, "run_times": {"this_property": ["r²SCAN single point with electric field gradients (40 atoms, 5×5×5 k-mesh): 7 s on 16 vCPUs (AMD EPYC)."]}}